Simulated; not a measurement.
{"series": "Loss of NCMe from Ga(NCMe)Z3 as a neutral molecule, in the gas", "what_changes": "the ligand Z, which stays", "about": "These values are gathered from the members' own records, and the series may have further members that aren't given here. A pair of members is compared in the methods that have both. The methods disagree on it if two put it in opposite orders, each by more than any stated margin, and it's otherwise too close to tell if one is within that margin. Signs are counted likewise. A percentage is null where the mean size is within the margin. Agreement between methods doesn't show that they're right.", "quantities": [{"quantity": "the reaction's enthalpy at 298 K, in kJ/mol", "methods_and_checks": ["Single points, in Gaussian bases, on PBE0-D3(BJ) structures, with shared vibrational and spin–orbit terms. CCSD(T) is in a triple-zeta basis, with MP2's correction to quadruple zeta. A member may never have been made. The check that follows covers only the members that are marked as within it. On 25 measured binding enthalpies of neutral ligands (mostly CO on transition metals, and amines and ethers on group 13), ωB97M-V is off by a mean of 13 kJ/mol (12%), and misses the marks that were set beforehand."], "members": [{"member": "GaH3(NCMe) (Z = H)", "note": "It's within the check. ", "ωB97M-V": 53.8, "PBE0-D3(BJ)": 58.3, "r²SCAN-D4": 63.2, "ωB97M(2)": 57.3, "CCSD(T)": 56.9}, {"member": "GaMe3(NCMe) (Z = Me)", "note": "It's within the check. ", "ωB97M-V": 40.2, "PBE0-D3(BJ)": 40.3, "r²SCAN-D4": 44.0, "ωB97M(2)": 43.0, "CCSD(T)": 43.0}, {"member": "GaEt3(NCMe) (Z = Et)", "note": "It's within the check. ", "ωB97M-V": 44.5, "PBE0-D3(BJ)": 43.6, "r²SCAN-D4": 47.1, "ωB97M(2)": 46.7, "CCSD(T)": 46.4}, {"member": "GaF3(NCMe) (Z = F)", "note": "It's within the check. ", "ωB97M-V": 109.6, "PBE0-D3(BJ)": 110.2, "r²SCAN-D4": 114.4, "ωB97M(2)": 110.5, "CCSD(T)": 113.0}, {"member": "GaCl3(NCMe) (Z = Cl)", "note": "It's within the check. ", "ωB97M-V": 84.5, "PBE0-D3(BJ)": 85.4, "r²SCAN-D4": 87.9, "ωB97M(2)": 86.8, "CCSD(T)": 85.7}, {"member": "GaBr3(NCMe) (Z = Br)", "note": "It's within the check. ", "ωB97M-V": 76.4, "PBE0-D3(BJ)": 76.9, "r²SCAN-D4": 78.5, "ωB97M(2)": 79.4, "CCSD(T)": 78.4}], "agreement": {"margin": 4.0, "all methods": {"on_each_member's_sign": {"agree": 6, "disagree": 0}, "on_each_pair's_order": {"agree": 14, "disagree": 0, "too_close_to_tell": 1}}, "PBE0-D3(BJ) against ωB97M-V": {"on_each_member's_sign": {"agree": 6, "disagree": 0}, "on_each_pair's_order": {"agree": 14, "disagree": 0, "too_close_to_tell": 1}, "mean_difference": 0.95, "mean_absolute_difference_as_percent_of_the_mean_size": 1.8, "mean_absolute_difference_in_changes_between_members_as_percent_of_their_mean_size": 6.0}, "r²SCAN-D4 against ωB97M-V": {"on_each_member's_sign": {"agree": 6, "disagree": 0}, "on_each_pair's_order": {"agree": 14, "disagree": 0, "too_close_to_tell": 1}, "mean_difference": 4.35, "mean_absolute_difference_as_percent_of_the_mean_size": 6.4, "mean_absolute_difference_in_changes_between_members_as_percent_of_their_mean_size": 8.9}, "ωB97M(2) against ωB97M-V": {"on_each_member's_sign": {"agree": 6, "disagree": 0}, "on_each_pair's_order": {"agree": 14, "disagree": 0, "too_close_to_tell": 1}, "mean_difference": 2.45, "mean_absolute_difference_as_percent_of_the_mean_size": 3.6, "mean_absolute_difference_in_changes_between_members_as_percent_of_their_mean_size": 3.2}, "CCSD(T) against ωB97M-V": {"on_each_member's_sign": {"agree": 6, "disagree": 0}, "on_each_pair's_order": {"agree": 14, "disagree": 0, "too_close_to_tell": 1}, "mean_difference": 2.4, "mean_absolute_difference_as_percent_of_the_mean_size": 3.5, "mean_absolute_difference_in_changes_between_members_as_percent_of_their_mean_size": 3.1}}}, {"quantity": "the length of the bond that breaks, in Å", "methods_and_checks": ["Relaxed in PBE0-D3(BJ), in the DFT code. On 33 measured gas-phase bond lengths, PBE0-D3(BJ) is off by a mean of 0.009 Å (0.5%), and passes the marks that were set beforehand."], "members": [{"member": "GaH3(NCMe) (Z = H)", "PBE0-D3(BJ)": 2.145}, {"member": "GaMe3(NCMe) (Z = Me)", "PBE0-D3(BJ)": 2.228}, {"member": "GaEt3(NCMe) (Z = Et)", "PBE0-D3(BJ)": 2.229}, {"member": "GaF3(NCMe) (Z = F)", "PBE0-D3(BJ)": 2.044}, {"member": "GaCl3(NCMe) (Z = Cl)", "PBE0-D3(BJ)": 2.064}, {"member": "GaBr3(NCMe) (Z = Br)", "PBE0-D3(BJ)": 2.071}]}]}